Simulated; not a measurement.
{"formula": "C8H9IO2", "space_group": "Cmc2_1", "property": "Bader charges", "method": {"name": "r²SCAN+rVV10, with Bader's analysis of the density", "program": "our DFT code", "known_error": "In our tests on over 100 crystals, our DFT code's and VASP's mean charges of an element differed by 0.01 e in the median, and by about 0.3 e at most, in perchlorates, where our DFT code's match a calculation with all the electrons."}, "notes": ["Sites are numbered by element in the order of the structure's list, and are given only where an element's atoms differ by 0.05 e or more.", "A Bader charge is not an oxidation state: in a salt it's usually smaller, and in an alloy it also counts how the atoms share the space.", "Our own script averages the atoms' charges, and gives any maximum of the density on a bond between two like atoms of a non-metal or metalloid to those atoms.", "The values leave out spin–orbit coupling.", "The remaining notes are on the crystal's structure and ground state.", "In a crystal of molecules, the gap in r²SCAN+rVV10 was typically 35 to 45% narrower than by G₀W₀ in our tests."], "structure": {"cell": {"a": 12.228, "b": 8.505, "c": 8.248}, "sites": [["C", "4a", 0, 0.0546, 0], ["C", "4a", 0, 0.2913, 0.2306], ["C", "8b", 0.0991, 0.1129, 0.0556], ["C", "8b", 0.0996, 0.2327, 0.1718], ["C", "8b", 0.2069, 0.2611, 0.669], ["H", "4a", 0, 0.0381, 0.4098], ["H", "8b", 0.1429, 0.1951, 0.7302], ["H", "8b", 0.1752, 0.0666, 0.0087], ["H", "8b", 0.2021, 0.2421, 0.5383], ["H", "8b", 0.1975, 0.3862, 0.6957], ["O", "8b", 0.1919, 0.2972, 0.2322], ["I", "4a", 0, 0.4639, 0.4115]], "relaxed_in": "r²SCAN+rVV10", "starting_structure": "a measured one from the Crystallography Open Database"}, "values": {"mean_charges_e": {"C": 0.2, "H": 0.06, "O": -1.17, "I": 0.17}, "charges_of_unlike_sites_e": {"C1": -0.03, "C2": -0.25, "C3": -0.03, "C4": 0.56, "C5": 0.43}, "mean_basin_volumes_Å3": {"C": 10.0, "H": 6.6, "O": 14.2, "I": 42.9}}, "ground_state": {"method": "r²SCAN+rVV10", "program": "our DFT code", "energy_above_hull_meV_per_atom": 241, "magnetic_order": "none"}, "notes_on_the_results": {"notes": ["The remaining notes are on the crystal's structure and ground state.", "Its volume ends 7% smaller than in the measured structure from which it began. The calculation leaves out thermal and zero-point expansion."]}, "run_times": {"this_property": ["Our DFT code, r²SCAN+rVV10 single point with Bader charges (40 atoms, 90 k-points): 24 s on 16 vCPUs (Intel Xeon)."]}}